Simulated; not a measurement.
{"property": "adsorption energy", "adsorbate": "Si(OH)(OtBu)3", "adsorbate_name": "tris(tert-butoxy)(hydroxy)silane", "adsorbate_formula": "C12H28O4Si", "surface": "α-cristobalite SiO₂(101) with 4.9 single silanols per nm²", "series": ["Adsorption of Si(OH)(OtBu)3 on the metals, nitrides and oxides that meet in selective deposition, changing the surface"], "definition": "The energy of the slab with one adsorbate, less those of the relaxed clean slab and the free adsorbate, so that a negative one means binding. It has no zero-point, thermal or spin–orbit term.", "method": "Plane-wave PAW DFT, with a dipole correction and Gaussian smearing of 0.01 eV, extrapolated to none. r²SCAN+rVV10 relaxed the slabs at a cutoff of 570 eV with the Γ point. rev-vdW-DF2, RPBE-D3, HSE06-D3 and ωB97M-V are self-consistent single points on those structures, at 510 eV (570 for ωB97M-V). D3 is the dftd3 library's, with zero damping for RPBE and Becke–Johnson damping for HSE06. The free adsorbate is in a box, at Γ, relaxed from a conformer that the learned potential OrbMol chose. The DFT code's cutoffs are the middle of a smooth edge, and its single points have its search for lower electronic states. The slab's runs have no spin, and that with the adsorbate was tested for a magnetic state.", "slab": "The slab was cut from the bulk crystal, with two sheets of tetrahedra. Its lowest layers are held at the bulk's places, and their cut bonds are capped with H. Its top was annealed with the learned potential PET-MAD-S 1.6, and r²SCAN+rVV10 then chose among several forms. Its cell has 64 O, 32 Si and 16 H, and one adsorbate on one side, which is 0.61 per nm².", "search": "The learned potential PET-MAD with D3 and another learned potential proposed poses from 240 starts and 48 further moves. DFT took a few steps in 10 trials, and went on to relax 3. The search was for the whole molecule, and didn't look for its reactions, whose products may lie much lower. Starts were put in contact, so a barrier may lie between the gas and a structure here.", "known_errors": "Against 14 measured energies of small molecules on hydroxylated silica, r²SCAN+rVV10 failed our check. It missed them by 0.51 eV on average (95% of their mean), mostly binding too strongly, and changes between like cases by 0.30 eV (326%). The other methods' errors in the energies were 83% in rev-vdW-DF2, 78% in RPBE-D3, 101% in HSE06-D3 and 93% in ωB97M-V. All but one of those cases set a powder against the best site of a small patch of glass, which has deep hollows and strained Si. They leave out additions across a Si–O bond, by a rule made after the first results. On quartz, the one crystal, r²SCAN+rVV10's error was 5%. None of those adsorbates had Si. In 76 adsorptions of molecules on silicon and, less often, its oxide and nitride, mostly weak ones, the mean differences from our values corrected to CCSD(T) were 8% (0.05 eV) for r²SCAN+rVV10, 10% for rev-vdW-DF2, 12% for ωB97M-V, 15% for RPBE-D3 and 17% for HSE06-D3. In 70 random cases, two searches that were at least as thorough as this one differed by over 0.05 eV in five (by up to 1.2 eV, or about 50%), and in a sixth only one of them found a minimum with the molecule whole. So a lower structure is missed in a few per cent or more. In 25 cases, 1.3 to 2 times the area moved the energy by 0.02 eV on average (1%), and 0.19 at most. In 27 cases on nine crystalline faces, a slab half as thick again moved it by 0.01 eV on average (1%) and 0.08 at most, but on rutile TiO₂(110) the thickness moved it by up to 0.3 eV (12%).", "adsorption_energy_eV": {"r²SCAN+rVV10": -1.54, "rev-vdW-DF2": -1.41, "RPBE-D3": -1.34, "HSE06-D3": -1.59, "ωB97M-V": -1.55}, "agreement": "The 5 functionals agree on the sign. They span 0.25 eV, or 16% of r²SCAN+rVV10's value.", "log10_of_the_desorption_rate_per_s": {"about": "Only an estimate, which takes the binding energy for the barrier. Its prefactor of 1e16 per second is assumed, and could be off by two or three powers of ten. Each 0.1 eV of error in the energy is about another, and r²SCAN+rVV10 mostly binds too strongly, so the true rate is probably higher, and may lie outside the range. A reaction may come first.", "150 °C": {"r²SCAN+rVV10": -2, "range_over_the_functionals": [-3, 0]}, "300 °C": {"r²SCAN+rVV10": 2, "range_over_the_functionals": [2, 4]}}, "in_r²SCAN+rVV10": {"geometry": {"about": "A bond here is a distance within 0.4 Å of the sum of two covalent radii, or 0.3 Å with H.", "binding": "No atom of it is within bonding distance of the surface. It donates 1 hydrogen bond and accepts 2 hydrogen bonds.", "hydrogen_bonds_ang": [{"surface O–H···O": 1.67}, {"adsorbate O–H···O": 1.73}, {"surface O–H···O": 1.75}], "height_of_its_lowest_O_over_the_outermost_O_ang": 1.04, "its_most_changed_bonds_free_and_adsorbed_ang": {"C–O": [[1.443, 1.464], [1.444, 1.449], [1.444, 1.449]], "Si–O": [[1.623, 1.643], [1.623, 1.61], [1.638, 1.635], [1.623, 1.62]], "O–H": [[0.959, 0.979]]}, "largest_move_in_the_slab_but_for_H_ang": {"O": 0.41}, "shortest_distance_to_its_periodic_images_ang": 5.37}, "parts_of_the_energy_eV": {"straining_the_slab": 0.21, "straining_the_adsorbate": 0.16, "between_its_periodic_images_without_the_slab": -0.01, "joining_the_two_in_those_shapes": -1.9}, "rVV10's_term_within_the_whole_eV": -0.64, "bader_charges_e": {"net_on_the_adsorbate's_atoms": 0.05, "at_its_closest_bonds_before_and_after": {"adsorbate O (which had bonds to 1 C and 1 Si)": [-1.43, -1.41], "adsorbate H (which had bonds to 1 O)": [0.59, 0.65], "surface O (which had bonds to 1 H and 1 Si)": [-1.46, -1.46], "surface H (which had bonds to 1 O)": [0.62, 0.66]}}, "dipole_of_the_free_adsorbate_debye": 0.4, "shift_of_the_vacuum_level_on_adsorption_eV": -0.52, "other_relaxed_structures": [{"binding": "No atom of it is within bonding distance of the surface. It accepts 1 hydrogen bond.", "energy_from_the_same_zero_eV": -1.09}], "structure": {"about": "In Å, from the slab's nearest atom, with z along the outward normal.", "cell_ang": [[12.857, 0.0, 0.0], [-2.052, 12.692, 0.0], [0.0, 0.0, 32.0]], "adsorbate": ["Si 1.18 -1.85 1.71", "O 2.28 -1.26 0.66", "H 2.84 -1.91 0.19", "C 0.83 -5.00 3.32", "C 1.58 -4.62 2.05", "C 3.05 -4.36 2.34", "C 1.42 -5.69 0.98", "O 0.94 -3.44 1.51", "H 1.24 -5.92 3.74", "H -0.23 -5.16 3.10", "H 0.92 -4.21 4.06", "H 3.52 -5.27 2.71", "H 3.57 -4.06 1.43", "H 3.16 -3.58 3.10", "H 1.93 -5.38 0.06", "H 1.85 -6.64 1.31", "H 0.37 -5.83 0.75", "C 1.88 -0.41 5.29", "C 2.21 -0.36 3.81", "C 1.64 0.90 3.17", "C 3.71 -0.45 3.59", "O 1.59 -1.54 3.24", "H 0.80 -0.37 5.44", "H 2.25 -1.33 5.73", "H 2.33 0.43 5.82", "H 0.55 0.94 3.29", "H 1.88 0.95 2.11", "H 2.07 1.78 3.65", "H 4.21 0.40 4.06", "H 3.95 -0.44 2.52", "H 4.11 -1.37 4.03", "C -2.13 -2.43 0.80", "C -1.58 -1.32 1.68", "C -2.33 -0.02 1.44", "C -1.62 -1.71 3.15", "O -0.20 -1.07 1.27", "H -2.06 -2.15 -0.26", "H -1.57 -3.36 0.95", "H -3.18 -2.60 1.03", "H -2.28 0.28 0.40", "H -3.38 -0.13 1.72", "H -1.90 0.79 2.05", "H -1.19 -0.92 3.77", "H -1.07 -2.63 3.33", "H -2.66 -1.87 3.45"], "nearest_atoms_of_the_slab": ["H 0.00 0.00 0.00", "O 3.98 -2.86 -0.71", "H 3.09 0.17 0.02", "H 4.90 -2.69 -0.46", "H -1.69 -6.71 -0.35", "O -1.97 -5.79 -0.43", "O 0.09 0.55 -0.82", "O 3.76 0.82 -0.25", "O -1.56 -0.70 -2.57", "H -5.41 -3.51 -0.36", "O -4.05 -0.86 -1.73", "O -5.69 -2.59 -0.44", "O 1.81 -8.97 -0.43", "O 2.17 -3.80 -2.40", "O -2.94 -4.17 -2.19", "O -0.36 -4.04 -1.75", "O 3.40 -7.19 -1.74", "Si 3.73 -3.46 -2.21", "O -2.90 1.49 -2.28", "O 0.82 -7.33 -2.18", "O 0.78 -1.65 -2.23", "Si -3.03 -0.06 -2.71", "Si -1.62 -5.04 -1.84", "Si -0.04 -0.25 -2.22", "H -2.54 3.57 -0.42", "Si 2.14 -8.21 -1.83", "H 0.05 2.80 -0.37", "O 4.54 -4.83 -2.36"]}}, "orbital_levels_from_the_vacuum_eV": {"about": "A thin slab's edges differ from a thick crystal's, and may be those of either face. An empty level within 1.2 eV of the vacuum is left out.", "r²SCAN+rVV10": {"clean_slab_over_the_whole_zone": {"highest_filled": -8.31, "lowest_empty": -1.59}, "free_adsorbate": {"highest_filled": -6.51}, "with_the_adsorbate_on_the_mesh": {"highest_filled": -6.66, "shares_of_those_on_the_adsorbate": [0.99]}}, "HSE06": {"clean_slab_over_the_whole_zone": {"highest_filled": -9.17, "lowest_empty": -1.4}, "free_adsorbate": {"highest_filled": -7.34}, "with_the_adsorbate_on_the_mesh": {"highest_filled": -7.48, "shares_of_those_on_the_adsorbate": [0.99]}}}, "runs_below": "They are those on the slab with its adsorbate, and any that ran out of memory. The references' had like inputs, and are left out with their warnings. The first steps were stopped after six on purpose, which the DFT code can call a failure.", "run_times": ["relaxations with a learned potential, and not DFT (157 atoms): 59 s on one shared H100.", "search for poses with the learned potential PET-MAD-S 1.6.0 and D3 (157 atoms): 2,038 s on 16 vCPUs (Intel Xeon).", "r²SCAN+rVV10 first steps from several poses in the DFT code, 3 runs (157 atoms): 212 to 647 s each on 8 vCPUs (AMD EPYC).", "r²SCAN+rVV10 relaxation, 3 runs (157 atoms): 128 to 358 s each on 8 vCPUs (AMD EPYC, Intel Xeon).", "run in the DFT code that needed more memory, 2 runs: 109 to 157 s each on 8 vCPUs (AMD EPYC).", "r²SCAN+rVV10 single point, 2 runs (157 atoms): 95 to 164 s each on 16 vCPUs (AMD EPYC).", "rev-vdW-DF2 and RPBE single points (157 atoms): 70 s on 8 vCPUs (AMD EPYC).", "HSE06 single point (157 atoms): 12 s on one H200.", "ωB97M-V single point (157 atoms): 29 s on one H200."]}